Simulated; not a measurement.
{"formula": "LiCaAlF6", "space_group": "P-31c", "property": "lattice thermal conductivity", "of": {"temperature_K": 300}, "method": {"name": "the phonons' Boltzmann equation with three-phonon, four-phonon and isotope scattering, and wave-like tunnelling between branches, on forces from r²SCAN", "program": "The DFT code, phono3py 4.13 and FourPhonon 1.3, with our own scripts for the force constants", "known_error": "In our test of r²SCAN near 300 K on 44 crystals that are bonded in three dimensions, it lay typically 13% above single crystals' measured values and 50% above polycrystals', and one in ten was off by a factor of 2."}, "notes": ["The conductivity is a mean over directions, for the perfect lattice as it is at 0 K, whether or not that survives to this temperature.", "The force constants were fitted to the forces in 78 randomly displaced supercells, with Born charges found by perturbation theory with r²SCAN.", "The strongest bonds set the cubic forces' share, which says little of a loosely held atom.", "The carriers' medians are weighted by the heat that each mode carries, and that of the free path needn't be the product of the other two. These medians follow whichever modes still carry the heat, so more scattering can raise them.", "Branches are counted from the lowest at each wavevector.", "The phonons' mesh has 405 wavevectors, and a listed mode's share of the heat is that of all its equivalent wavevectors together. The modes nearest Γ also stand for the longer waves that the mesh misses, so their shares, and those of the lowest frequencies, depend on the mesh.", "Tunnelling between branches is in the conductivity, and is left out of the shares of the heat and of the medians.", "Wavevectors q are in the reciprocal axes of the conventional cell.", "The remaining notes are on the crystal's structure and ground state.", "The gap of a halide in r²SCAN is typically 25 to 35% too narrow, by our tests."], "structure": {"cell": {"a": 4.987, "c": 9.653}, "sites": [["Li", "2c", "1/3", "2/3", 0.25], ["Ca", "2b", 0, 0, 0], ["Al", "2d", "2/3", "1/3", 0.25], ["F", "12i", 0.0284, 0.3755, 0.6434]], "relaxed_in": "r²SCAN", "starting_structure": "a measured one from the Crystallography Open Database"}, "values": {"conductivity_W_per_m_K": 4.6, "conductivity_by_axis_W_per_m_K": {"a": 4.5, "b": 4.5, "c": 4.9}, "isotopically_pure_conductivity_W_per_m_K": 4.6, "conductivity_in_100_nm_grains_W_per_m_K": 3.6, "conductivity_by_axis_within_one_100_nm_grain_W_per_m_K": {"a": 3.5, "b": 3.5, "c": 3.9}, "frequency_below_which_heat_is_carried_in_100_nm_grains_cm-1": {"50%": 81, "90%": 198}, "percent_of_heat_by_the_lowest_three_branches_in_100_nm_grains": 59, "lattice_thermal_diffusivity_mm2_per_s": 1.6, "isochoric_heat_capacity_MJ_per_m3_K": 2.86, "heat_carriers": {"median_free_path_nm": 22, "median_speed_km_per_s": 3.4, "median_lifetime_ps": 4.8, "percent_of_heat_capacity_that_carries_half_the_heat": 0.82}, "frequency_below_which_heat_is_carried_cm-1": {"50%": 71, "90%": 179}, "percent_of_heat_by_frequency_cm-1": {"0 to 50": 31, "50 to 75": 26, "75 to 100": 15, "100 to 125": 7, "125 to 150": 4, "150 to 175": 5, "175 to 200": 4, "200 to 225": 1, "225 to 250": 1, "over 250": 5}, "percent_of_heat_by_branch": {"1": 23, "2": 26, "3": 19, "4": 5, "5": 4, "6": 2, "7 to 54": 21}, "modes_that_carry_the_most_heat": [{"branch": 1, "at": "q = (1/9, 0, 1/5)", "equivalent_wavevectors": 12, "frequency_cm-1": 35, "speed_km_per_s": 3.6, "lifetime_ps": 24, "percent_of_heat": 7.3}, {"branch": 2, "at": "q = (1/9, 0, 1/5)", "equivalent_wavevectors": 12, "frequency_cm-1": 40, "speed_km_per_s": 4.7, "lifetime_ps": 14, "percent_of_heat": 6.8}, {"branch": 3, "at": "q = (1/9, 0, 0)", "equivalent_wavevectors": 6, "frequency_cm-1": 54, "speed_km_per_s": 6.2, "lifetime_ps": 12, "percent_of_heat": 6.4}, {"branch": 2, "at": "q = (1/9, 0, 0)", "equivalent_wavevectors": 6, "frequency_cm-1": 40, "speed_km_per_s": 4.5, "lifetime_ps": 18, "percent_of_heat": 5.0}, {"branch": 3, "at": "q = (1/9, 0, 1/5)", "equivalent_wavevectors": 12, "frequency_cm-1": 72, "speed_km_per_s": 6.0, "lifetime_ps": 4.9, "percent_of_heat": 4.0}, {"branch": 3, "at": "q = (0, 0, 1/5)", "equivalent_wavevectors": 2, "frequency_cm-1": 41, "speed_km_per_s": 5.8, "lifetime_ps": 28, "percent_of_heat": 3.7}, {"branch": 1, "at": "q = (1/9, 1/9, 0)", "equivalent_wavevectors": 6, "frequency_cm-1": 54, "speed_km_per_s": 4.0, "lifetime_ps": 12, "percent_of_heat": 1.9}, {"branch": 2, "at": "q = (1/9, 0, 2/5)", "equivalent_wavevectors": 12, "frequency_cm-1": 65, "speed_km_per_s": 4.4, "lifetime_ps": 5.3, "percent_of_heat": 1.9}], "heat_capacity_weighted_anharmonic_linewidth_percent_of_frequency": 3.7, "cubic_forces_at_classical_thermal_displacements_percent_of_harmonic": 17, "four_phonon_percent_of_heat_carrying_phonons_scattering": 7, "tunnelling_percent_of_conductivity": 14}, "measured": ["Measured: thermal conductivity 5.5 W/(m K) (single crystal).", "Measured: thermal conductivity 5.1 W/(m K) (single crystal, along c).", "Measured: thermal conductivity 5.1 W/(m K) (colquiriite, single crystal, along c, undoped)."], "ground_state": {"method": "r²SCAN", "program": "dft", "energy_above_hull_meV_per_atom": 0, "magnetic_order": "none"}, "notes_on_the_results": {"notes": ["The conductivity would be 7% higher without four-phonon scattering, and 1% higher in the relaxation-time approximation.", "Our own correction for the longest sound waves, which phono3py's mesh samples poorly, gives 13% of the conductivity.", "The grains' walls are taken to scatter every phonon. The conductivity in grains includes 0.65 W/(m K) of tunnelling, which was calculated again with the walls' scattering added to the modes' widths. The values by axis within one grain include tunnelling.", "Tunnelling isn't calculated again for the mean values without four-phonon scattering and with one isotope of each element, but is held at 0.66 W/(m K).", "By the fitted force constants, the lowest optical mode at Γ is 102 cm⁻¹, moving the atoms mostly perpendicular to c, with 82% of its kinetic energy on F and 15% on Al; and the lowest mode of the waves that double the cell, at M, is 66 cm⁻¹, moving the atoms mostly perpendicular to c, with 53% of its kinetic energy on F and 36% on Ca. A mode can be low because its atoms are heavy, so these shares needn't show which atom is held most loosely.", "A separate calculation of its harmonic spectrum, by frozen waves, found no imaginary mode at its own wavevectors."]}, "run_times": {"this_property": ["Drawing of randomly displaced supercells: 2 s on 4 vCPUs (AMD EPYC).", "r²SCAN single point, 66 runs: from 7 s (72 atoms, 6 k-points) to 17 s (90 atoms, 2×2×2 k-mesh) on 16 vCPUs (AMD EPYC), summing to 11 min.", "r²SCAN single point, 16 runs (54 atoms): from 14 s (6 k-points) to 21 s (2×2×2 k-mesh) on 4 vCPUs (AMD EPYC), summing to 4.8 min.", "r²SCAN DFPT permittivity and Born charges with their ground state (18 atoms, 48 k-points, further k-points of its own for the field's response): 12 s on 16 vCPUs (AMD EPYC).", "phono3py and FourPhonon, phonon Boltzmann transport with three-phonon scattering and randomly sampled four-phonon processes, after a fit of force constants to given forces (18 atoms, 405 three-phonon q-points): 3.6 min on 16 vCPUs (Intel Xeon).", "Together these used 4.4 vCPU-hours."]}}